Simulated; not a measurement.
{"formula": "La3Zn4In4", "space_group": "Immm", "property": "relaxed structure and formation energy", "method": {"name": "r²SCAN", "program": "dft", "known_error": "On alloys and other crystals with few anions or none in our tests, it missed measured formation enthalpies by 0.05 eV per atom and volumes by 1.5% on average. Its competing phases and elements may have used any of our builds. Put on one zero, their energies agreed within 0.13 meV per atom in nine of ten, but about one magnetic run in fifty ended in another state."}, "notes": ["A learned potential took the relaxation's first steps, and DFT finished it. No distortion of lower symmetry was looked for, except any that an order of spins or orbitals brings, so the crystal may be unstable against one.", "The hull is built from a list of measured and predicted phases of these elements, in the same method. Most of those were relaxed by a learned potential and then loosely by DFT, which in a few left the potential's cell as it was.", "The states at the Fermi level are averaged over about 0.1 eV.", "A label such as La1 counts that element's sites, in the structure's order.", "The formation energy is relative to double hcp La, hcp Zn and tetragonal In.", "Our list of phases has no other structure of this formula, so none was compared."], "caution": "Some of these results are doubtful; see the notes after them.", "values": {"formation_energy_eV_per_atom": -0.462, "energy_above_hull_meV_per_atom": 100, "cohesive_energy_eV_per_atom": 2.94, "band_gap_eV": 0.0, "states_at_fermi_level_per_eV_per_atom": 0.48, "unenhanced_sommerfeld_coefficient_mJ_per_K2_per_mol_of_atoms": 1.14, "density_g_per_cm3": 7.06, "volume_Å3_per_atom": 24.31, "magnetic_order": "ferromagnetic", "kind_of_order_is_decided_in_this_method": false, "net_moment_μB_per_formula_unit": 0.59, "dimensions_of_bonding": 3, "is_polar": false, "nearest_neighbours_Å": {"Zn–Zn": 2.52, "Zn–In": 2.69, "La–Zn": 3.3}, "neighbours": {"La1": "6 Zn (2 at 3.38 and 4 at 3.39 Å) and 8 In at 3.70 Å", "La2": "6 Zn (4 at 3.30 and 2 at 3.32 Å), 6 In (4 at 3.30 and 2 at 3.57 Å) and 1 La at 3.93 Å", "Zn1": "1 Zn at 2.52 Å, 2 In at 2.69 Å and 6 La (4 at 3.30 and 2 at 3.39 Å)", "Zn2": "6 In (4 at 2.88 and 2 at 2.94 Å) and 3 La (2 at 3.32 and 1 at 3.38 Å)", "In": "4 Zn (1 at 2.69, 2 at 2.88 and 1 at 2.94 Å), 1 In at 2.88 Å and 5 La (2 at 3.30, 1 at 3.57 and 2 at 3.70 Å)"}, "lowest_mixture_of_other_formulas": [{"formula": "LaZnIn", "space_group": "P6_3mc", "share_of_atoms": 0.545, "formation_energy_eV_per_atom": -0.6, "structure_is_from": "our own calculations"}, {"formula": "LaZn2In2", "space_group": "I4/mmm", "share_of_atoms": 0.455, "formation_energy_eV_per_atom": -0.514, "structure_is_by_analogy": true}], "energy_above_that_mixture_meV_per_atom": 100}, "structure": {"cell": {"a": 4.651, "b": 7.45, "c": 15.437}, "sites": [["La", "2a", 0, 0, 0], ["La", "4j", 0.5, 0, 0.3727], ["Zn", "4h", 0, 0.1694, 0.5], ["Zn", "4i", 0, 0, 0.2192], ["In", "8l", 0, 0.307, 0.3389]], "relaxed_in": "r²SCAN", "before_relaxation": {"source": "a calculated one from the Alexandria database", "space_group": "Immm", "cell": {"a": 4.667, "b": 7.511, "c": 15.494}, "sites": [["La", "2a", 0, 0, 0], ["La", "4j", 0.5, 0, 0.3732], ["Zn", "4h", 0, 0.1703, 0.5], ["Zn", "4i", 0, 0, 0.2195], ["In", "8l", 0, 0.3062, 0.3381]]}}, "notes_on_the_results": {"notes": ["The magnetic order is undecided, since the lowest states are too close to rank with confidence. DFT often gives a metal weak moments that the real one lacks, so this one's may not be real."]}, "run_times": {"relaxation_and_ground_state": ["The learned potential PET-MAD, first guess at the structure, which DFT may not use (11 atoms): 9 s on 4 vCPUs (Intel Xeon).", "r²SCAN single point, 7 runs (11 atoms): from 21 s (135 k-points, light settings) to 75 s (135 k-points, spin-polarised, light settings) on 4 vCPUs (Intel Xeon), summing to 6.1 min.", "r²SCAN single point, 5 runs: from 13 s (22 atoms, 64 k-points, spin-polarised, light settings) to 61 s (11 atoms, 432 k-points, spin-polarised) on 16 vCPUs, summing to 2.3 min.", "r²SCAN relaxation (11 atoms, 135 k-points, spin-polarised, 5 steps): 52 s on 16 vCPUs (Intel Xeon).", "r²SCAN single point with band energies (11 atoms, 432 k-points, bands at 175 k-points, spin-polarised): 54 s on 16 vCPUs (AMD EPYC).", "Together these used 90 vCPU-minutes."]}}